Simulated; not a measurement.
{"material": "amorphous SiO₂/largely crystalline HfO₂ with an oxide layer of 75% Nb and 25% Ba", "family": "dipole layers between amorphous silica and largely crystalline hafnia", "design": {"dopant": "Nb", "codopant": "Ba", "share": 25}, "added_cations_1e14_per_cm2": {"Ba": 1.81, "Nb": 5.44}, "method": "Learned potentials made this structure. NEP89 quenched the two films, and PET-MAD relaxed them, and then, with every mass set to 25 u, melted the middle of the stack at 5000 K, held it at 3200 K for 4.5 ps, cooled it to 1400 K in 9 ps and then to 100 K, and relaxed it. r²SCAN at 500 eV (PAW, Γ point, dipole correction) then relaxed it for up to 12 steps, towards 0.12 eV/Å. Atoms tagged 0 stayed where the potentials put them, and those tagged 2 moved as one body. The undoped stacks' and crystalline oxides' values were calculated beforehand in the DFT code, with the same PAW files. A threshold shift is the vacuum step of a blank, which is the same stack with a layer of HfO₂, less this stack's.", "check_against_measurements": "This method missed its check: for six elements, differences between mean shifts were 0.32 V off, where 0.25 was allowed and predicting no change gives 0.44. That supports a large change's direction, and not its size. The other quantities are unchecked. No measured shift was compared for Ba. No measured shift was compared for Nb.", "limits": "There is no silicon channel, gate metal or fixed charge, and the layer was put at the interface by hand. The potentials have no explicit long-range electrostatics. PET-MAD's energies favour large dipoles more than r²SCAN's do, so it probably exaggerates differences between layers. The slab's free faces can set its gap. The melt's height is fixed by an assumed volume for each oxide, which the added thickness mostly repeats.", "note": "This is one small glass. Its step scatters from glass to glass by 0.6 to 1.2 V, depending on the layer, so only the mean of many is a prediction. A state's shares are as the DFT code divides it among the atoms, and another division would give other shares.", "zero_of_the_shifts": "The blank only adds HfO₂ to HfO₂, which should shift nothing, yet its vacuum step lies 0.26 ± 0.05 V from that of the stack with no layer, for an unknown cause. So the zero of these shifts is unsure by about that much, and those from the blank were mostly more negative than the measured ones.", "threshold_shift_of_all_cells_V": {"mean": -0.672, "standard_error": 0.066, "cells": 127, "mean_from_the_stack_with_no_layer": -0.406}, "r2SCAN": {"vacuum_step_hafnia_less_silica_eV": -2.015, "slab_gap_eV": 2.51, "highest_filled_state_shares": {"Si": 0.03, "O": 0.93, "Hf": 0.0, "Nb": 0.0, "Ba": 0.04}, "lowest_empty_state_shares": {"Si": 0.0, "O": 0.31, "Hf": 0.07, "Nb": 0.62, "Ba": 0.0}, "threshold_shift_V": 0.22, "largest_force_left_eV_per_angstrom": 0.092, "dopants": {"Ba": {"effective_coordination_number": 4.34, "oxygen_bond_angstrom": 2.669, "share_of_its_oxygens_on_Si": 0.44, "share_of_its_oxygens_on_Hf": 0.33}, "Nb": {"effective_coordination_number": 4.4, "oxygen_bond_angstrom": 1.905, "share_of_its_oxygens_on_Si": 0.08, "share_of_its_oxygens_on_Hf": 0.67}}, "Si_O_Si_bridges": 46, "oxygens_on_one_Si": 4, "O_O_bonds": 0}, "structure_from_the_learned_potentials": {"cell_angstrom": [10.5, 10.5, 30.0], "elements": "Si O O Si O O Si O O O O O O O O O O O Si Si O Si O O O O Si Si O O Si O O Si Si O Si O Si Si O O O O Si Si O O O O O O O Si Si O O O Si Si Si O O Si O O O Si O O O Si O O O O Hf O O O O Hf O O O O Hf O O O O O O Hf O Hf O O Hf O O O O Hf Hf Hf Hf Hf O Hf Hf Hf Hf O Hf Hf Hf O Hf O O O O Hf O Hf O O O O O O O O O O Hf O O Hf O Hf O O O Nb O O Nb O O Nb O Nb O O Nb Nb Ba O O O O O O Ba O O O", "tags": "0010011010001101100100001001101110110010011110000110110111001001011101011112112111121122221212222122122211212111212211221112211122121222112221121111111111111111111111111", "positions_angstrom": [[9.808, 4.388, 6.258], [6.827, 3.411, 8.052], [9.599, 6.362, 12.384], [0.954, 9.727, 6.706], [6.502, 7.398, 5.71], [4.89, 6.705, 10.114], [3.004, 4.496, 9.4], [2.878, 5.903, 8.614], [8.654, 7.405, 10.061], [0.759, 0.532, 5.72], [5.803, 4.938, 6.262], [9.678, 7.114, 7.714], [5.29, 5.858, 12.438], [4.266, 1.313, 11.689], [9.866, 4.404, 7.873], [2.966, 8.317, 9.46], [9.698, 1.282, 12.164], [4.779, 7.23, 7.547], [6.358, 0.833, 6.694], [8.582, 0.298, 11.455], [8.28, 4.0, 5.864], [10.03, 7.358, 6.15], [0.396, 3.266, 5.766], [7.738, 0.859, 7.592], [5.955, 3.899, 10.769], [0.888, 8.255, 6.024], [6.811, 3.658, 6.456], [9.995, 6.896, 10.878], [2.311, 9.946, 11.512], [4.859, 0.7, 7.41], [0.084, 4.203, 9.288], [3.092, 7.396, 11.926], [5.482, 9.631, 10.836], [3.263, 0.778, 7.844], [5.776, 3.172, 9.311], [3.21, 4.877, 10.999], [3.914, 7.117, 8.89], [10.159, 9.804, 7.728], [5.666, 0.689, 10.968], [6.037, 6.415, 6.905], [4.265, 3.652, 8.871], [10.345, 3.792, 12.642], [5.844, 1.606, 9.622], [1.629, 3.742, 9.128], [4.068, 6.19, 11.424], [0.844, 1.93, 6.57], [7.196, 6.24, 8.064], [6.655, 10.052, 5.713], [10.175, 5.834, 5.584], [1.646, 2.015, 11.509], [0.055, 5.603, 10.09], [2.39, 1.992, 7.134], [0.703, 7.974, 10.945], [2.811, 0.954, 11.046], [7.415, 8.677, 6.107], [8.634, 9.376, 12.136], [9.956, 3.054, 10.234], [3.02, 0.935, 9.436], [9.21, 0.554, 8.239], [8.287, 7.394, 8.482], [0.082, 2.508, 11.641], [6.299, 2.237, 5.849], [8.869, 8.301, 5.463], [2.262, 8.436, 10.924], [10.222, 1.77, 7.77], [7.705, 4.615, 12.36], [7.087, 0.993, 11.769], [6.117, 4.409, 12.293], [7.6, 8.695, 7.749], [8.957, 0.36, 9.829], [2.43, 9.941, 7.374], [9.186, 4.884, 12.955], [3.126, 2.717, 20.259], [2.665, 3.463, 14.756], [6.484, 5.459, 20.857], [6.515, 9.032, 24.526], [6.632, 4.065, 19.132], [3.025, 5.541, 20.812], [3.017, 9.035, 24.528], [4.797, 5.09, 18.947], [8.036, 1.834, 15.927], [6.476, 9.406, 19.13], [6.427, 10.31, 17.183], [4.762, 6.63, 22.524], [6.576, 8.002, 20.637], [10.052, 5.506, 20.866], [4.76, 2.632, 24.1], [10.013, 6.594, 24.485], [1.264, 9.354, 22.715], [3.014, 3.78, 24.537], [1.142, 8.184, 18.841], [6.511, 1.339, 24.471], [1.188, 2.859, 18.433], [3.014, 10.469, 22.994], [1.256, 1.384, 22.515], [6.516, 10.47, 22.998], [4.76, 1.379, 22.514], [8.331, 8.036, 18.534], [10.015, 10.474, 23.001], [10.015, 9.037, 24.533], [9.703, 9.686, 16.994], [4.765, 9.352, 22.709], [8.264, 1.383, 22.518], [4.765, 7.886, 24.104], [2.919, 4.264, 19.024], [8.302, 1.59, 20.434], [1.261, 2.632, 24.105], [9.985, 4.213, 19.196], [6.508, 3.781, 24.528], [10.014, 9.483, 19.126], [4.889, 6.707, 20.284], [8.255, 6.84, 20.439], [8.266, 7.886, 24.105], [10.118, 0.24, 20.815], [6.512, 5.22, 23.004], [3.012, 5.221, 23.01], [1.24, 6.848, 20.399], [2.946, 0.265, 20.884], [1.264, 7.888, 24.11], [10.012, 1.341, 24.475], [4.591, 10.301, 19.099], [6.884, 7.942, 15.768], [1.249, 5.413, 18.96], [10.014, 5.224, 23.011], [8.267, 6.632, 22.523], [4.93, 7.609, 16.296], [10.144, 2.744, 20.619], [6.536, 2.75, 20.702], [8.264, 4.106, 22.718], [8.268, 9.355, 22.712], [4.116, 8.402, 14.799], [3.014, 6.593, 24.481], [4.624, 5.655, 15.752], [3.01, 1.339, 24.466], [1.263, 4.107, 22.723], [6.517, 6.59, 24.475], [1.319, 1.555, 20.363], [6.941, 3.892, 16.91], [4.759, 4.103, 22.713], [8.262, 2.634, 24.105], [10.011, 3.783, 24.537], [4.812, 1.437, 20.39], [3.242, 8.676, 17.296], [1.26, 6.635, 22.527], [2.133, 0.922, 16.17], [8.618, 8.229, 16.579], [8.866, 4.809, 14.55], [9.829, 7.338, 15.693], [4.38, 3.859, 15.245], [10.476, 2.698, 15.703], [8.372, 2.833, 18.825], [1.684, 2.598, 16.404], [3.164, 8.005, 20.288], [2.835, 9.35, 18.952], [8.231, 5.368, 19.085], [1.331, 0.142, 18.859], [8.736, 3.69, 16.051], [6.424, 1.639, 16.868], [1.668, 9.053, 15.09], [8.234, 0.058, 19.128], [9.92, 8.023, 20.595], [6.452, 0.2, 20.844], [5.552, 2.253, 18.517], [3.301, 3.673, 17.118], [5.061, 2.072, 15.705], [6.46, 8.429, 12.766], [9.742, 4.636, 17.208], [5.376, 7.722, 18.459], [5.465, 3.697, 13.608]]}, "structure_after_r2SCAN": {"cell_angstrom": [10.5, 10.5, 30.0], "elements": "Si O O Si O O Si O O O O O O O O O O O Si Si O Si O O O O Si Si O O Si O O Si Si O Si O Si Si O O O O Si Si O O O O O O O Si Si O O O Si Si Si O O Si O O O Si O O O Si O O O O Hf O O O O Hf O O O O Hf O O O O O O Hf O Hf O O Hf O O O O Hf Hf Hf Hf Hf O Hf Hf Hf Hf O Hf Hf Hf O Hf O O O O Hf O Hf O O O O O O O O O O Hf O O Hf O Hf O O O Nb O O Nb O O Nb O Nb O O Nb Nb Ba O O O O O O Ba O O O", "tags": "0010011010001101100100001001101110110010011110000110110111001001011101011112112111121122221212222122122211212111212211221112211122121222112221121111111111111111111111111", "positions_angstrom": [[9.808, 4.388, 6.258], [6.827, 3.411, 8.052], [9.814, 6.477, 12.382], [0.954, 9.727, 6.706], [6.502, 7.398, 5.71], [4.89, 6.671, 10.118], [3.004, 4.494, 9.395], [2.878, 5.903, 8.614], [8.675, 7.415, 10.067], [0.759, 0.532, 5.72], [5.803, 4.938, 6.262], [9.678, 7.114, 7.714], [5.331, 5.729, 12.421], [4.313, 1.274, 11.705], [9.866, 4.404, 7.873], [3.035, 8.346, 9.463], [9.671, 1.418, 12.169], [4.779, 7.23, 7.547], [6.358, 0.833, 6.694], [8.662, 0.339, 11.45], [8.28, 4.0, 5.864], [10.03, 7.358, 6.15], [0.396, 3.266, 5.766], [7.738, 0.859, 7.592], [6.168, 3.989, 10.634], [0.888, 8.255, 6.024], [6.811, 3.658, 6.456], [10.077, 6.949, 10.83], [2.412, 9.918, 11.561], [4.859, 0.7, 7.41], [0.097, 4.214, 9.271], [3.138, 7.368, 11.949], [5.506, 9.606, 10.757], [3.263, 0.778, 7.844], [5.788, 3.17, 9.284], [3.213, 4.852, 10.995], [3.914, 7.117, 8.89], [10.159, 9.804, 7.728], [5.705, 0.652, 10.966], [6.037, 6.415, 6.905], [4.265, 3.652, 8.871], [10.555, 3.882, 12.494], [5.844, 1.621, 9.654], [1.636, 3.74, 9.114], [4.103, 6.131, 11.438], [0.844, 1.93, 6.57], [7.196, 6.24, 8.064], [6.655, 10.052, 5.713], [10.175, 5.834, 5.584], [1.68, 1.965, 11.474], [0.066, 5.62, 10.062], [2.39, 1.992, 7.134], [0.786, 8.012, 10.82], [2.867, 0.926, 11.046], [7.415, 8.677, 6.107], [8.872, 9.411, 12.07], [9.972, 3.05, 10.189], [3.048, 0.91, 9.44], [9.21, 0.554, 8.239], [8.287, 7.394, 8.482], [0.147, 2.529, 11.578], [6.299, 2.237, 5.849], [8.869, 8.301, 5.463], [2.34, 8.434, 10.922], [10.222, 1.77, 7.77], [7.913, 4.865, 12.272], [7.127, 0.909, 11.763], [6.364, 4.438, 12.152], [7.6, 8.695, 7.749], [8.987, 0.405, 9.826], [2.43, 9.941, 7.374], [9.419, 4.973, 12.88], [4.197, 2.362, 20.01], [3.39, 3.339, 14.623], [7.593, 5.14, 20.589], [7.632, 8.707, 24.25], [7.715, 3.73, 18.913], [4.117, 5.209, 20.557], [4.134, 8.71, 24.252], [5.874, 4.747, 18.714], [8.912, 1.578, 15.58], [7.587, 9.082, 18.845], [7.414, 10.031, 16.91], [5.879, 6.304, 22.247], [7.683, 7.682, 20.359], [11.155, 5.181, 20.596], [5.877, 2.306, 23.824], [11.13, 6.268, 24.209], [2.381, 9.029, 22.438], [4.13, 3.455, 24.261], [2.268, 7.849, 18.574], [7.628, 1.013, 24.194], [2.164, 2.501, 18.229], [4.131, 10.144, 22.718], [2.373, 1.058, 22.239], [7.633, 10.144, 22.722], [5.876, 1.054, 22.238], [9.415, 7.689, 18.231], [11.132, 10.148, 22.724], [11.132, 8.712, 24.256], [10.849, 9.308, 16.693], [5.882, 9.027, 22.433], [9.381, 1.057, 22.242], [5.882, 7.56, 23.828], [4.005, 3.93, 18.813], [9.395, 1.234, 20.16], [2.378, 2.306, 23.829], [11.059, 3.866, 18.94], [7.625, 3.455, 24.251], [11.12, 9.137, 18.812], [5.99, 6.387, 20.019], [9.357, 6.514, 20.157], [9.383, 7.56, 23.829], [11.217, -0.102, 20.524], [7.629, 4.895, 22.728], [4.129, 4.896, 22.734], [2.336, 6.511, 20.124], [4.024, -0.093, 20.597], [2.381, 7.562, 23.834], [11.129, 1.016, 24.199], [5.708, 9.959, 18.88], [7.929, 7.61, 15.56], [2.339, 5.074, 18.692], [11.131, 4.898, 22.735], [9.384, 6.306, 22.246], [5.985, 7.35, 16.067], [11.215, 2.419, 20.397], [7.628, 2.41, 20.465], [9.381, 3.78, 22.441], [9.385, 9.029, 22.436], [5.187, 8.147, 14.551], [4.131, 6.267, 24.205], [5.539, 5.404, 15.598], [4.127, 1.013, 24.189], [2.38, 3.782, 22.446], [7.634, 6.265, 24.199], [2.379, 1.224, 20.092], [7.953, 3.547, 16.768], [5.876, 3.778, 22.436], [9.379, 2.309, 23.828], [11.128, 3.457, 24.261], [5.909, 1.105, 20.125], [4.358, 8.462, 17.047], [2.377, 6.309, 22.251], [3.044, 0.732, 15.902], [9.699, 7.88, 16.275], [9.273, 4.727, 14.48], [10.882, 6.903, 15.458], [5.143, 3.632, 15.111], [11.316, 2.36, 15.325], [9.45, 2.494, 18.59], [2.48, 2.358, 16.163], [4.258, 7.662, 20.047], [3.933, 9.042, 18.74], [9.323, 5.032, 18.819], [2.431, -0.186, 18.578], [9.652, 3.407, 15.782], [7.346, 1.356, 16.574], [2.721, 8.804, 14.891], [9.345, -0.284, 18.821], [11.019, 7.694, 20.297], [7.583, -0.127, 20.561], [6.573, 1.938, 18.29], [4.232, 3.333, 16.92], [5.956, 1.864, 15.47], [6.788, 8.206, 12.393], [10.808, 4.234, 16.919], [6.446, 7.392, 18.211], [5.977, 3.482, 13.382]]}, "run_times": ["melt and quench of 2 cells with the learned potential PET-MAD, 64 runs (169 atoms): 2,236 to 5,344 s each on 4 vCPUs (AMD EPYC, Intel Xeon).", "r²SCAN relaxation, 127 runs (169 atoms): 127 to 1,087 s each on 16 vCPUs (AMD EPYC, Intel Xeon).", "HSE06 single point, 4 runs (169 atoms): 777 to 958 s each on 16 vCPUs (Intel Xeon)."]}